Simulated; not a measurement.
{"formula": "NpH3CPO5", "space_group": "P-1", "property": "dielectric response", "method": {"name": "r²SCAN+rVV10 finite displacements for the vibrations and the Born charges, by forces and Berry phases, and HSE06 perturbation theory for the electronic permittivity, at 0 K, in its magnetic order", "program": "dft", "known_error": "In our tests of this method on magnetic insulators in which HSE06 gave a value, most of them with a U, the electronic permittivity was typically 5% from the measured one (12 crystals, whose mean errors reached 10%), and the static one typically 7% (15, many measured at room temperature, whose mean errors reached 21%), but no tested crystal was molecular or hydrogen-bonded or was made of layers or chains."}, "notes": ["Perturbation theory here doesn't take r²SCAN with spin, so the electronic permittivity is HSE06's, on the same structure.", "Harmonic stretches of bonds to H lie several per cent above the real ones.", "The indices and the reflectance, at normal incidence, hold well below the gap and above the vibrations, and the polarisability is by Clausius and Mossotti's relation. A single permittivity is a mean over directions, and the single index and the reflectance follow from the mean electronic permittivity. The principal indices are listed lowest first, and the birefringence is their spread.", "Tensors have x along a and y in the plane of a and b, and a Born tensor is that of the atom at its site's listed position, with a row for each direction of the field. An element's sites are numbered in the structure's order.", "The listed frequencies are harmonic, at Γ and transverse, with each degenerate set given once, and a negative one is imaginary. Stability away from Γ wasn't calculated.", "The values leave out spin–orbit coupling.", "The remaining notes are on the crystal's structure and ground state.", "A partly filled 5f shell has several states in r²SCAN, and a calculation can end in one that is up to 0.1 eV per atom above the lowest, with another gap and another ranking of the magnetic orders.", "The ground state's moments on neptunium are the spins alone, without the orbital moments that spin–orbit coupling brings. The real moments on neptunium, and their order, may be quite different, or they may vanish.", "r²SCAN puts the filled 5f levels of neptunium too high and the empty ones too low, so the real gap may be much wider than r²SCAN's, as it was by 1.5 to 2 eV in our tests of three dioxides.", "With spin–orbit coupling a gap in r²SCAN+rVV10 is usually too narrow, so it needn't be nearer the real one than the gap without.", "r²SCAN+rVV10 can choose the wrong magnetic order, or give one to a crystal that really has none."], "caution": "Some of these results are doubtful; see the notes after them.", "values": {"static_permittivity": null, "electronic_permittivity": 2.66, "ionic_permittivity": null, "refractive_index": 1.63, "principal_refractive_indices": [1.583, 1.635, 1.671], "birefringence": 0.088, "reflectance_below_the_gap": 0.057, "electronic_polarisability_Å3_per_formula_unit": 12.2, "static_permittivity_tensor": null, "electronic_permittivity_tensor": [[2.51, -0.01, -0.01], [-0.01, 2.79, -0.01], [-0.01, -0.01, 2.67]], "born_charges_e": [{"site": "Np", "mean": 4.82, "tensor": [[4.27, 0.13, -0.16], [-0.06, 4.8, -0.05], [-0.17, -0.02, 5.39]]}, {"site": "H1", "mean": 0.09, "tensor": [[0.08, 0.04, 0.01], [0.09, 0.11, -0.06], [0.1, -0.06, 0.07]]}, {"site": "H2", "mean": 0.11, "tensor": [[0.15, 0.02, 0.06], [0.05, 0.13, 0.07], [-0.03, 0.05, 0.05]]}, {"site": "H3", "mean": 0.16, "tensor": [[0.22, 0.08, -0.03], [-0.04, 0.13, -0.04], [0, -0.01, 0.13]]}, {"site": "C", "mean": -0.55, "tensor": [[-0.73, -0.01, -0.05], [-0.03, -0.54, 0.01], [-0.09, 0.03, -0.4]]}, {"site": "P", "mean": 3.73, "tensor": [[2.61, -0.44, -0.27], [0.17, 4.89, 0.03], [-0.13, -0.07, 3.69]]}, {"site": "O1", "mean": -2.15, "tensor": [[-0.82, 0.43, 0.19], [0.43, -2.14, 0.51], [0.18, 0.52, -3.48]]}, {"site": "O2", "mean": -2.13, "tensor": [[-1.05, 0.54, 0.8], [0.53, -2.07, -0.23], [0.76, -0.22, -3.27]]}, {"site": "O3", "mean": -1.99, "tensor": [[-0.89, -0.07, 0.05], [-0.4, -4.06, -0.12], [0.03, -0.07, -1.03]]}, {"site": "O4", "mean": -1.02, "tensor": [[-1.84, -0.3, -0.33], [-0.23, -0.61, -0.05], [-0.37, -0.09, -0.6]]}, {"site": "O5", "mean": -1.06, "tensor": [[-2.0, -0.41, -0.27], [-0.52, -0.63, -0.07], [-0.28, -0.06, -0.55]]}], "infrared_active_frequencies_cm-1": [-5, 126, 153, 158, 185, 191, 192, 241, 249, 282, 286, 311, 339, 437, 505, 564, 791, 873, 884, 900, 959, 966, 1011, 1083, 1330, 1427, 1434, 3042, 3134, 3142], "permittivity_that_each_adds": null, "other_optical_frequencies_cm-1": [60, 68, 80, 91, 120, 131, 148, 183, 189, 224, 265, 272, 284, 287, 298, 336, 480, 505, 551, 792, 884, 891, 898, 967, 987, 1036, 1052, 1321, 1432, 1435, 3041, 3135, 3144], "highest_polar_longitudinal_frequency_cm-1": 3143}, "structure": {"cell": {"a": 6.244, "b": 6.67, "c": 7.059, "alpha": 90.68, "beta": 100.65, "gamma": 97.5}, "sites": [["Np", "2i", 0.0222, 0.3541, 0.253], ["H", "2i", 0.4081, 0.0831, 0.6895], ["H", "2i", 0.4194, 0.1219, 0.9415], ["H", "2i", 0.4529, 0.3334, 0.7942], ["C", "2i", 0.3677, 0.1806, 0.7993], ["P", "2i", 0.0806, 0.1905, 0.7594], ["O", "2i", 0.014, 0.3168, 0.5809], ["O", "2i", 0.026, 0.32, 0.923], ["O", "2i", 0.0511, 0.0197, 0.2592], ["O", "2i", 0.2642, 0.7013, 0.7983], ["O", "2i", 0.308, 0.4112, 0.3048]], "relaxed_in": "r²SCAN+rVV10", "starting_structure": "a measured one from the Crystallography Open Database"}, "ground_state": {"method": "r²SCAN+rVV10", "program": "dft", "energy_above_hull_meV_per_atom": 210, "magnetic_order": "antiferromagnetic"}, "notes_on_the_results": {"notes": ["Light that passes straight through the layers has indices of 1.635 and 1.670, which differ by 0.036.", "The static permittivity is too unsure to count as a result. A polar vibration, at 5i cm⁻¹, is too near zero to tell whether the crystal would distort, since for such a vibration a real frequency under 53 cm⁻¹ can't be told from an imaginary one. From the electrons and the real vibrations alone, the static permittivity would be principal values of 3.03, 6.27 and 7.43, with a mean of 5.58. That leaves out a polar vibration that came out imaginary or at zero, so a real crystal's value may be far higher for a field along that vibration's dipole.", "The lowest optical vibration's kinetic energy is 58% O, 29% C and 11% H, and the highest one's 91% H.", "By site, the lowest vibration's kinetic energy is 29% C, 16% O5, 15% O2, 14% O1 and 11% O4.", "Where the gap without exact exchange is narrow or closed, as it is here, HSE06's electronic permittivity can be far off.", "The structure's symmetry forbids piezoelectricity.", "For comparison, the crystal was relaxed again and calculated wholly in PBEsol, with a U of 4 eV on Np, without dispersion forces. Its volume there is 13.8% larger. Its gap on the k-mesh is then 2.94 eV. That gives a mean electronic permittivity of 2.55 and no firm static one, with the lowest vibration at 35 cm⁻¹. That relaxation, and any run in PBEsol with phonons or Berry phases, count in this record's times, but not in its values."]}, "run_times": {"this_property": ["r²SCAN+rVV10 finite-difference Γ-point phonons with their ground state, 2 runs (22 atoms, spin-polarised): 75 min (80 k-points) and 5.8 h (336 k-points) on 16 vCPUs.", "r²SCAN+rVV10 single point with Berry-phase polarisation, 67 runs (22 atoms, 6×6×6 k-mesh, spin-polarised): 2.2 to 7.4 min each on 16 vCPUs, summing to 4.9 h.", "HSE06 single point (22 atoms, 36 k-points, spin-polarised): 8.9 min on 16 vCPUs (Intel Xeon).", "HSE06 DFPT permittivity and Born charges with their ground state (22 atoms, 36 k-points, spin-polarised): 27 min on 32 vCPUs (Intel Xeon).", "PBEsol+U single point, 4 runs (22 atoms, spin-polarised): from 32 s (3×3×3 k-mesh, light settings) to 61 s (36 k-points) on 4 vCPUs, summing to 3.1 min.", "PBEsol+U search for the lowest filling of the orbitals, 2 runs (22 atoms, spin-polarised, light settings): 21 s (8 k-points) and 56 s (12 k-points) on 4 vCPUs (AMD EPYC).", "PBEsol+U relaxation, stopped by an error (22 atoms, 36 k-points, spin-polarised, 30 steps): 7.4 min on 16 vCPUs (AMD EPYC).", "PBEsol+U relaxation, 2 runs (22 atoms, spin-polarised): 68 s (36 k-points, 4 steps) and 3.5 min (144 k-points, 2 steps) on 16 vCPUs (AMD EPYC).", "PBEsol+U single point with band energies, 2 runs (22 atoms, 144 k-points, spin-polarised): 57 s (bands at 14 k-points) and 84 s (bands at 141 k-points) on 16 vCPUs (AMD EPYC).", "PBEsol+U DFPT Γ-point phonons, permittivity and Born charges with their ground state (22 atoms, 48 k-points, spin-polarised): 73 min on 16 vCPUs (Intel Xeon).", "Together these used 231 vCPU-hours."]}}